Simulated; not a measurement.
{"formula": "V2AlC", "space_group": "P6_3/mmc", "property": "sound speeds, the Debye temperature, and rough estimates of the thermal conductivity", "method": {"name": "Christoffel's equation for sound, starting from the crystal as relaxed in MS2", "program": "VASP 6.6.1", "run_in": "MS2", "by_quantity": ["Debye temperature, longitudinal speed of sound, transverse speed of sound: MS2, from the elastic constants"], "in_general": "The elastic constants, from strained cells in the ground state's own method, give the speeds and the Debye temperature. Cahill's model gives the conductivity of a glass, and Slack's formula a rough one for the crystal, with no scattering calculated and the anharmonicity guessed from Poisson's ratio. In our test on 51 measured crystals, with r²SCAN's elastic constants, Slack's was typically off by a factor of 2.6, either way. The ground state's own program gives the stresses. Our own scripts fit the elastic constants to them, and apply the published formulas."}, "structure": {"cell": {"a": 2.885, "c": 13.063}, "sites": [["V", "4f", "1/3", "2/3", 0.5857], ["Al", "2c", "1/3", "2/3", 0.25], ["C", "2a", 0, 0, 0]], "relaxed_in": "MS2", "starting_structure": "a calculated one from the Materials Project"}, "values": {"longitudinal_sound_speed_of_a_polycrystal_in_km/s": 8.61, "shear_sound_speed_of_a_polycrystal_in_km/s": 5.25, "Debye_mean_of_the_sound_speeds_in_km/s": 5.79, "highest_sound_speed_in_any_direction_in_km/s": 8.87, "lowest_sound_speed_in_any_direction_in_km/s": 4.78, "acoustic_impedance_of_a_polycrystal_in_MRayl": 42.8, "Debye_temperature_from_the_elastic_constants_in_K": 758, "least_lattice_thermal_conductivity_at_300_K_by_Cahill's_model_in_W/(m_K)": 1.48, "lattice_thermal_conductivity_at_300_K_by_Slack's_formula_in_W/(m_K)": null}, "notes_on_the_results": {"notes": ["Sound, from the elastic constants by VASP's MS2: in a polycrystal 8.61 km/s lengthwise and 5.25 in shear, from a bulk modulus of 185 GPa, a shear modulus of 137 GPa and a density of 4.97 g/cm³. Its acoustic impedance is 42.8 MRayl.", "The three waves' speeds in km/s are 8.37, 5.67 and 5.17 along a; 8.28, 5.67 and 5.67 along c. Over all directions they range from 4.78 to 8.87.", "Debye temperature: 758 K, from a mean speed of 5.79 km/s, which is over the single crystal's directions and weights the slowest waves most.", "Cahill's model gives 1.48 W/(m K) at 300 K for the conductivity that its lattice would have as a glass, which is roughly the least that it could have.", "In MS2 it is a metal, whose electrons carry and scatter heat, so Slack's estimate is left out."]}, "run_times": {"this_calculation": ["The learned potential PET-OMat, finite-difference Hessian to precondition DFT's relaxation, 4 runs (8 atoms): 10 to 11 s each on 4 vCPUs (AMD EPYC), summing to 42 s.", "VASP, MS2 relaxation in a fixed cell for the elastic constants, 2 runs (8 atoms, 3,174 k-points): 10 min (2 steps) and 13 min (3 steps) on 16 vCPUs (AMD EPYC).", "VASP, MS2 relaxation in a fixed cell for the elastic constants, 2 runs (8 atoms, 3,174 k-points): 38 min (4 steps) and 38 min (3 steps) on 32 vCPUs (AMD EPYC).", "Together these used 46 vCPU-hours."]}}